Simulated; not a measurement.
{"material": "amorphous SiO₂/largely crystalline HfO₂ with an oxide layer of 75% Al and 25% P", "family": "dipole layers between amorphous silica and largely crystalline hafnia", "design": {"dopant": "Al", "codopant": "P", "share": 25}, "added_cations_1e14_per_cm2": {"Al": 5.44, "P": 1.81}, "method": "Learned potentials made this structure. NEP89 quenched the two films, and PET-MAD relaxed them, and then, with every mass set to 25 u, melted the middle of the stack at 5000 K, held it at 3200 K for 4.5 ps, cooled it to 1400 K in 9 ps and then to 100 K, and relaxed it. r²SCAN at 500 eV (PAW, Γ point, dipole correction) then relaxed it for up to 12 steps, towards 0.12 eV/Å. Atoms tagged 0 stayed where the potentials put them, and those tagged 2 moved as one body. The undoped stacks' and crystalline oxides' values were calculated beforehand in the DFT code, with the same PAW files. A threshold shift is the vacuum step of a blank, which is the same stack with a layer of HfO₂, less this stack's. In trials with P alone, no chain of bonds joined the silica to the hafnia in 3 of 16 cells. The shift of such a cell is that of two separate faces with the oxide between them, and not of a bonded gate stack.", "check_against_measurements": "This method missed its check: for six elements, differences between mean shifts were 0.32 V off, where 0.25 was allowed and predicting no change gives 0.44. That supports a large change's direction, and not its size. The other quantities are unchecked. Measured with Al alone, in other stacks: +40 mV for each 10¹⁴/cm² (Suarez-Segovia et al., IEEE Electron Device Letters), and +0.12 V for 0.56 nm of its oxide (Zheng et al., IEEE Transactions on Electron Devices, 2022). No measured shift was compared for P.", "limits": "There is no silicon channel, gate metal or fixed charge, and the layer was put at the interface by hand. The potentials have no explicit long-range electrostatics. PET-MAD's energies favour large dipoles more than r²SCAN's do, so it probably exaggerates differences between layers. The slab's free faces can set its gap. The melt's height is fixed by an assumed volume for each oxide, which the added thickness mostly repeats.", "note": "This is one small glass. Its step scatters from glass to glass by 0.6 to 1.2 V, depending on the layer, so only the mean of many is a prediction. A state's shares are as the DFT code divides it among the atoms, and another division would give other shares.", "zero_of_the_shifts": "The blank only adds HfO₂ to HfO₂, which should shift nothing, yet its vacuum step lies 0.26 ± 0.05 V from that of the stack with no layer, for an unknown cause. So the zero of these shifts is unsure by about that much, and those from the blank were mostly more negative than the measured ones.", "threshold_shift_of_all_cells_V": {"mean": 0.041, "standard_error": 0.094, "cells": 127, "mean_from_the_stack_with_no_layer": 0.302}, "r2SCAN": {"vacuum_step_hafnia_less_silica_eV": -4.159, "slab_gap_eV": 2.218, "highest_filled_state_shares": {"Si": 0.03, "O": 0.95, "Hf": 0.0, "P": 0.0, "Al": 0.02}, "lowest_empty_state_shares": {"Si": 0.0, "O": 0.4, "Hf": 0.6, "P": 0.0, "Al": 0.0}, "threshold_shift_V": 2.227, "largest_force_left_eV_per_angstrom": 0.438, "dopants": {"Al": {"effective_coordination_number": 3.87, "oxygen_bond_angstrom": 1.763, "share_of_its_oxygens_on_Si": 0.59, "share_of_its_oxygens_on_Hf": 0.36}, "P": {"effective_coordination_number": 3.95, "oxygen_bond_angstrom": 1.532, "share_of_its_oxygens_on_Si": 0.25, "share_of_its_oxygens_on_Hf": 0.38}}, "Si_O_Si_bridges": 40, "oxygens_on_one_Si": 16, "O_O_bonds": 0}, "structure_from_the_learned_potentials": {"cell_angstrom": [10.5, 10.5, 29.0], "elements": "Si O O O O Si Si O O O Si O Si O O Si Si O Si Si O O O O O O O Si O O Si O O O O O O O Si O Si Si O O Si O Si O O O O Si O O O O Si O O O Si O O Si O O Si O O Si Si Si O Hf Hf O O O O O O O O Hf O Hf O O O O O Hf O Hf O Hf O O O O O Hf Hf O O Hf Hf O O O O O Hf Hf O O O O Hf Hf O O O O Hf Hf O O O O Hf Hf O O Hf Hf O Hf Hf O O O Hf O O O O P O O O O Al Al O O O Al Al O P O Al O O Al", "tags": "0000010110110111001010101011001011000011011001010110110111100001101001002212221211111122212121211221211122121112221111221221121112222221122122111111111111111111111111", "positions_angstrom": [[2.89, 8.423, 5.881], [7.888, 6.806, 6.229], [8.286, 2.009, 7.207], [9.665, 8.575, 5.733], [4.387, 8.602, 5.305], [8.906, 3.403, 11.855], [6.776, 9.222, 8.762], [4.163, 3.374, 9.862], [8.694, 5.988, 19.819], [8.072, 8.752, 7.898], [7.16, 0.204, 13.939], [8.617, 7.242, 10.655], [1.938, 3.24, 6.948], [7.316, 10.438, 9.677], [7.266, 3.542, 11.981], [8.556, 5.723, 9.993], [1.843, 8.073, 8.422], [3.144, 2.26, 6.468], [6.07, 3.945, 13.001], [1.388, 6.0, 6.422], [6.024, 1.851, 10.612], [4.971, 0.527, 5.715], [3.08, 9.907, 11.177], [1.742, 9.541, 5.523], [6.929, 5.637, 10.295], [8.966, 5.626, 8.417], [9.412, 3.358, 13.394], [0.105, 3.754, 16.297], [0.643, 9.047, 7.88], [0.4, 2.81, 6.643], [0.239, 1.415, 10.31], [2.182, 4.626, 6.185], [5.626, 9.844, 11.599], [9.368, 4.641, 10.885], [7.006, 9.18, 5.47], [5.868, 2.868, 6.16], [1.496, 6.551, 7.954], [10.315, 5.756, 6.125], [1.612, 9.285, 11.233], [6.236, 8.084, 9.788], [8.16, 8.385, 6.304], [6.631, 0.432, 11.078], [7.873, 1.297, 14.867], [10.125, 0.452, 6.253], [8.85, 5.644, 6.794], [1.589, 2.312, 10.635], [0.329, 9.528, 6.343], [1.663, 8.17, 10.002], [4.987, 1.571, 8.219], [9.462, 2.105, 11.042], [4.977, 4.968, 12.436], [9.874, 1.693, 7.225], [0.486, 10.426, 10.9], [2.774, 6.097, 13.372], [2.157, 7.042, 5.445], [6.845, 4.071, 14.42], [6.956, 7.162, 10.945], [2.559, 4.782, 11.069], [7.553, 0.647, 12.416], [5.635, 9.435, 7.635], [4.702, 1.822, 6.626], [6.578, 3.609, 8.521], [3.113, 8.473, 7.498], [3.56, 5.735, 11.992], [6.494, 7.343, 12.465], [1.97, 3.516, 8.532], [2.554, 3.506, 10.058], [10.328, 1.296, 8.709], [8.047, 4.34, 6.329], [5.485, 2.646, 9.336], [7.188, 3.207, 7.051], [5.518, 9.542, 6.022], [3.469, 2.194, 21.867], [10.468, 0.723, 23.26], [1.948, 7.51, 18.41], [6.964, 2.193, 21.872], [5.214, 4.681, 23.637], [5.219, 7.122, 23.688], [5.002, 0.958, 19.356], [5.22, 9.93, 23.633], [10.393, 1.22, 18.075], [9.103, 3.121, 16.242], [8.623, 0.767, 19.751], [3.479, 10.131, 19.531], [10.095, 8.216, 15.601], [10.492, 5.089, 19.595], [10.465, 4.721, 21.68], [10.463, 7.445, 21.875], [10.474, 9.972, 21.676], [6.965, 1.051, 17.86], [1.721, 9.928, 23.631], [5.17, 7.614, 17.51], [3.466, 4.722, 21.681], [3.384, 4.784, 19.578], [10.466, 2.196, 21.874], [7.026, 4.721, 19.601], [1.692, 8.77, 19.971], [3.467, 7.442, 21.877], [8.714, 4.681, 23.636], [6.378, 6.386, 18.723], [6.971, 7.441, 21.869], [1.686, 2.257, 18.362], [8.21, 7.379, 18.43], [0.226, 3.88, 17.973], [1.721, 1.869, 23.683], [3.469, 0.723, 23.258], [5.244, 2.322, 17.797], [8.713, 7.125, 23.695], [5.434, 7.428, 15.671], [5.006, 2.299, 15.845], [8.759, 3.478, 19.87], [3.473, 9.967, 21.677], [6.967, 5.975, 23.264], [8.715, 3.311, 22.162], [5.202, 3.874, 20.033], [5.182, 8.972, 20.084], [3.644, 6.27, 18.198], [1.301, 2.663, 16.138], [6.966, 0.725, 23.263], [8.716, 8.561, 22.16], [2.907, 0.96, 17.367], [1.714, 4.677, 23.636], [8.721, 9.934, 23.628], [1.731, 6.087, 19.862], [8.573, 2.188, 18.2], [1.716, 8.558, 22.16], [8.925, 8.779, 19.822], [1.76, 0.811, 19.794], [3.471, 3.389, 18.144], [5.214, 1.874, 23.69], [5.216, 3.313, 22.162], [5.22, 8.559, 22.161], [1.71, 7.12, 23.689], [6.967, 9.971, 21.679], [10.462, 5.973, 23.265], [6.796, 10.238, 19.489], [1.691, 3.574, 20.025], [1.717, 3.311, 22.16], [3.464, 5.973, 23.267], [0.063, 6.662, 18.002], [8.715, 1.874, 23.689], [6.968, 4.719, 21.681], [10.433, 10.238, 19.532], [6.861, 3.538, 17.986], [5.499, 0.445, 14.259], [3.206, 1.35, 14.426], [0.242, 5.174, 15.62], [0.84, 9.008, 15.982], [0.942, 10.402, 15.397], [1.431, 8.568, 12.69], [8.299, 6.5, 16.729], [7.196, 9.168, 14.329], [5.885, 8.034, 13.999], [4.294, 8.774, 11.683], [4.205, 8.494, 13.509], [3.971, 7.09, 11.213], [4.991, 2.663, 13.307], [8.232, 2.99, 14.625], [2.131, 1.147, 15.747], [3.556, 8.816, 17.994], [4.686, 1.706, 14.438], [6.819, 8.834, 18.026], [9.923, 6.562, 16.22], [0.803, 9.15, 17.569], [2.056, 8.114, 15.614], [2.587, 7.776, 13.745]]}, "structure_after_r2SCAN": {"cell_angstrom": [10.5, 10.5, 29.0], "elements": "Si O O O O Si Si O O O Si O Si O O Si Si O Si Si O O O O O O O Si O O Si O O O O O O O Si O Si Si O O Si O Si O O O O Si O O O O Si O O O Si O O Si O O Si O O Si Si Si O Hf Hf O O O O O O O O Hf O Hf O O O O O Hf O Hf O Hf O O O O O Hf Hf O O Hf Hf O O O O O Hf Hf O O O O Hf Hf O O O O Hf Hf O O O O Hf Hf O O Hf Hf O Hf Hf O O O Hf O O O O P O O O O Al Al O O O Al Al O P O Al O O Al", "tags": "0000010110110111001010101011001011000011011001010110110111100001101001002212221211111122212121211221211122121112221111221221121112222221122122111111111111111111111111", "positions_angstrom": [[2.89, 8.423, 5.881], [7.888, 6.806, 6.229], [8.286, 2.009, 7.207], [9.665, 8.575, 5.733], [4.387, 8.602, 5.305], [8.986, 3.494, 11.694], [6.776, 9.222, 8.762], [4.168, 3.33, 9.902], [8.434, 6.071, 19.027], [8.072, 8.752, 7.898], [7.117, 0.364, 14.001], [8.646, 7.341, 10.612], [1.938, 3.24, 6.948], [7.367, 10.39, 9.736], [7.354, 3.609, 11.845], [8.619, 5.821, 9.964], [1.843, 8.073, 8.422], [3.144, 2.26, 6.468], [6.009, 3.976, 12.686], [1.388, 6.0, 6.422], [6.13, 1.885, 10.552], [4.971, 0.527, 5.715], [3.076, 9.977, 10.997], [1.742, 9.541, 5.523], [7.002, 5.686, 10.295], [8.966, 5.626, 8.417], [9.464, 3.426, 13.257], [0.024, 4.003, 15.44], [0.643, 9.047, 7.88], [0.4, 2.81, 6.643], [0.262, 1.448, 10.266], [2.182, 4.626, 6.185], [5.664, 9.952, 11.682], [9.488, 4.771, 10.848], [7.006, 9.18, 5.47], [5.868, 2.868, 6.16], [1.496, 6.551, 7.954], [10.315, 5.756, 6.125], [1.611, 9.342, 11.133], [6.191, 8.128, 9.816], [8.16, 8.385, 6.304], [6.698, 0.491, 11.095], [7.907, 1.464, 14.985], [10.125, 0.452, 6.253], [8.85, 5.644, 6.794], [1.589, 2.348, 10.656], [0.329, 9.528, 6.343], [1.625, 8.159, 9.997], [4.987, 1.571, 8.219], [9.465, 2.156, 10.956], [4.974, 5.048, 12.168], [9.874, 1.693, 7.225], [0.468, 10.475, 10.89], [2.824, 6.141, 13.248], [2.157, 7.042, 5.445], [6.64, 4.056, 14.173], [6.997, 7.215, 10.909], [2.535, 4.857, 10.952], [7.555, 0.833, 12.5], [5.635, 9.435, 7.635], [4.702, 1.822, 6.626], [6.578, 3.609, 8.521], [3.113, 8.473, 7.498], [3.547, 5.82, 11.826], [6.567, 7.392, 12.433], [1.97, 3.516, 8.532], [2.561, 3.517, 10.031], [10.328, 1.296, 8.709], [8.047, 4.34, 6.329], [5.49, 2.649, 9.305], [7.188, 3.207, 7.051], [5.518, 9.542, 6.022], [3.176, 2.304, 21.043], [10.175, 0.834, 22.436], [1.631, 7.646, 17.609], [6.671, 2.303, 21.047], [4.92, 4.791, 22.812], [4.926, 7.232, 22.863], [4.621, 1.111, 18.779], [4.927, 10.04, 22.809], [10.074, 1.425, 17.282], [8.973, 3.559, 15.776], [8.24, 0.828, 18.808], [3.071, 10.318, 18.714], [9.829, 8.386, 14.812], [10.215, 5.182, 18.74], [10.172, 4.831, 20.856], [10.17, 7.555, 21.05], [10.18, 10.082, 20.851], [6.381, 1.12, 17.089], [1.428, 10.038, 22.807], [4.886, 7.797, 17.083], [3.173, 4.832, 20.857], [3.04, 4.93, 18.793], [10.173, 2.306, 21.049], [6.822, 4.78, 18.763], [1.402, 8.908, 19.183], [3.174, 7.552, 21.053], [8.421, 4.791, 22.811], [6.158, 6.504, 18.073], [6.678, 7.551, 21.044], [1.345, 2.419, 17.578], [7.984, 7.488, 17.655], [0.389, 4.24, 17.077], [1.428, 1.979, 22.859], [3.176, 0.833, 22.434], [4.863, 2.535, 17.242], [8.419, 7.235, 22.87], [5.292, 7.43, 15.322], [4.476, 2.707, 15.281], [8.546, 3.546, 18.912], [3.18, 10.077, 20.852], [6.674, 6.085, 22.44], [8.422, 3.421, 21.338], [4.92, 3.94, 19.16], [4.846, 9.012, 19.234], [3.356, 6.447, 17.536], [1.073, 2.757, 15.299], [6.672, 0.836, 22.438], [8.423, 8.671, 21.335], [2.619, 1.071, 16.698], [1.421, 4.787, 22.811], [8.427, 10.044, 22.803], [1.406, 6.222, 19.077], [8.134, 2.142, 17.144], [1.423, 8.668, 21.335], [8.72, 8.842, 19.094], [1.386, 0.968, 19.046], [3.089, 3.558, 17.395], [4.921, 1.984, 22.866], [4.922, 3.423, 21.338], [4.926, 8.669, 21.336], [1.417, 7.23, 22.865], [6.674, 10.081, 20.854], [10.169, 6.083, 22.441], [6.398, 10.384, 18.716], [1.361, 3.687, 19.27], [1.424, 3.421, 21.336], [3.17, 6.083, 22.443], [-0.267, 6.835, 17.213], [8.421, 1.984, 22.865], [6.675, 4.829, 20.856], [10.102, 10.376, 18.706], [6.57, 3.61, 17.162], [5.504, 0.71, 14.286], [3.132, 1.265, 13.773], [0.104, 5.435, 14.766], [0.531, 9.147, 15.313], [0.774, 10.49, 14.693], [1.43, 8.646, 12.592], [8.036, 6.633, 15.934], [7.115, 9.328, 14.348], [5.852, 8.183, 13.82], [4.308, 8.888, 11.517], [4.166, 8.639, 13.345], [3.956, 7.198, 11.103], [4.972, 2.63, 12.786], [8.095, 3.13, 14.277], [1.942, 1.25, 15.016], [3.208, 8.996, 17.233], [4.521, 1.849, 14.004], [6.621, 8.974, 17.332], [9.652, 6.713, 15.399], [0.354, 9.35, 16.883], [1.742, 8.142, 15.262], [2.605, 7.817, 13.553]]}, "run_times": ["melt and quench of 2 cells with the learned potential PET-MAD, 64 runs (166 atoms): 2,057 to 5,194 s each on 4 vCPUs (AMD EPYC, Intel Xeon).", "r²SCAN relaxation, 127 runs (166 atoms): 99 to 726 s each on 16 vCPUs (AMD EPYC, Intel Xeon).", "HSE06 single point, 4 runs (166 atoms): 439 to 823 s each on 16 vCPUs (AMD EPYC, Intel Xeon)."]}